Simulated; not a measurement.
{"formula": "ZnWO4", "space_group": "P2/c", "property": "point defect", "of": {"defect": "Cl on O's site", "site": ["O", "4g", 0.2438, 0.124, 0.5969]}, "method": {"name": "r²SCAN supercell at one k-point, searched from several starting structures in PBEsol, relaxed in VASP, given its energies by single points in our DFT code, corrected for its size, and set against HSE06's band edges", "program": "VASP 6.6.1 for the supercells' structures, with our DFT code for their energies, our DFT code for the band edges and the permittivity, and pydefect 0.10.1 for the correction", "known_error": "Twenty donors' levels were 0.15 eV from measured ones on average, but the seven deeper than 0.1 eV were 0.4 off and the worst 1.4; formation energies were 0.5 eV off for Schottky and Frenkel pairs, nearly all in halides, and a like calculation of neutral oxygen vacancies was 0.8 eV off. All those tests but the oxygen vacancies' had VASP's energies for the supercells, and not our DFT code's. The cells weren't relaxed again in our DFT code, which would usually change the energies only slightly. A capture's relaxation and emission peak are more sensitive to that."}, "notes": ["The remaining notes are on the crystal's structure and ground state.", "In a wide-gap oxide of Ti, V, Nb, Ta, Mo or W, the gap in r²SCAN is typically 0 to 15% below the measured edge of absorption, by our tests."], "caution": "Some of these results are doubtful; see the notes after them.", "structure": {"cell": {"a": 4.675, "b": 5.725, "c": 4.912, "beta": 90.56}, "sites": [["Zn", "2e", 0, 0.1795, 0.25], ["W", "2f", 0.5, 0.683, 0.25], ["O", "4g", 0.2438, 0.124, 0.5969], ["O", "4g", 0.2832, 0.394, 0.0635]], "relaxed_in": "r²SCAN", "starting_structure": "a measured one from the Crystallography Open Database"}, "values": {"host_band_gap_eV": 4.39, "stable_charges": [1, 0, -1], "transition_levels": [{"charges": "+1/0", "above_valence_band_eV": 3.69, "below_conduction_band_eV": 0.7}, {"charges": "0/-1", "above_valence_band_eV": 3.72, "below_conduction_band_eV": 0.66}], "formation_energy_with_fermi_level_at_valence_band_top_eV": {"+1": -1.35, "0": 2.33, "-1": 6.06}, "formation_energy_with_fermi_level_in_mid_gap_eV": 0.84, "growth_for_these_energies": {"favours_the_defect": "most", "chemical_potentials_from_elements_at_0_K_eV": {"Cl": -1.92, "O": -3.11}, "in_equilibrium_with": ["solid ZnCl₂ from the Materials Project", "solid W₁₈O₄₉ from the Materials Project", "solid Zn₂W₃O₈ from our own calculations"]}, "unpaired_electrons": {"+1": 0, "0": 1, "-1": 0}, "capture_of_a_carrier": {"charge_before": 0, "captures": "hole", "zero_phonon_line_eV": 3.69, "relaxation_energy_eV": 0.82, "mean_phonon_energy_meV": 70, "huang_rhys_factor": 11.7, "classical_barrier_to_nonradiative_capture_eV": 2.5, "emission_peak_if_radiative_eV": 2.86, "emission_width_at_300_K_eV": 0.6}}, "ground_state": {"method": "r²SCAN", "program": "our DFT code", "energy_above_hull_meV_per_atom": 0, "magnetic_order": "none"}, "notes_on_the_results": {"notes": ["Charges from +1 to −1 were calculated, in a supercell of 96 atoms whose images lie 11.0 Å apart. There, at one mean-value k-point, away from Γ, VASP relaxed ten defect structures with PBEsol, and then, with r²SCAN, the best at each charge that the defect held. A relaxation stops, often at its first step in the second functional, once it is predicted to gain under 4 meV more in the first or 8 meV in the second, and that gain is counted. One that runs out of steps may have up to 50 meV left. The size correction (after Kumagai and Oba) uses a static permittivity of 14 to 22 by axis. Of two sites it is on the one that is lowest at a charge of +1, by 0.01 eV in PBEsol. Its other charges were started only there, and on another site its levels may differ.", "Aligned by the mean electrostatic potential, HSE06's valence-band top lies 0.80 eV below r²SCAN's, and its conduction-band bottom 0.41 eV above r²SCAN's, whose gap is 3.18 eV with the supercell's settings. These values leave out spin–orbit coupling, which hardly changes the ground state's gap. Unless it is said below, a deep level stays put while those edges move, so its depth changes by that edge's shift.", "The formation energies and levels are from single points in our DFT code with r²SCAN, at the same k-point, on the structures that VASP relaxed: the perfect cell's and the defect's at charges of +1, 0 and −1. The elements' energies are our DFT code's too, as the chemical potentials are. The structures, the spins, the orbitals that decide which states count and the relaxation that follows a capture are VASP's. So are r²SCAN's own gap and band edges above, and the energy by which the perfect crystal traps a carrier, which therefore compares only roughly with the energies here.", "At a charge of +1, it has 2 Zn at 2.28 to 2.37 Å and 1 W at 2.35 Å, where O had 1 W at 1.79 Å and 2 Zn at 2.07 to 2.21 Å. At a charge of 0, with one unpaired electron and 75% of the atoms' spin on one W, it has 2 Zn at 2.26 to 2.35 Å and 1 W at 2.34 Å, where O had 1 W at 1.79 Å and 2 Zn at 2.07 to 2.21 Å. At a charge of −1, it has 2 Zn at 2.27 to 2.35 Å and 1 W at 2.40 Å, where O had 1 W at 1.79 Å and 2 Zn at 2.07 to 2.21 Å.", "At a charge of 0 the defect can capture a hole from the valence-band top, which frees 3.69 eV. The atoms then move, by 2.4 amu^½ Å in mass-weighted distance, and give 0.82 eV to phonons, so the emission peaks at 2.86 eV. Of that relaxation, 0.27 eV is the correction for the cell's size, mostly for the ions' polarisation beyond it. The motion and its forces are only those within the cell. By the forces that set off that motion, the phonons' mean energy is 70 meV, and so the Huang–Rhys factor is 12. That makes the band 0.57 eV wide at half its height in the cold, and 0.60 eV at 300 K. The two states' parabolas cross 2.5 eV up, which is the classical barrier to capture without light. Any error in HSE06's gap passes into these energies. Stiff modes rule the phonons' mean energy, so the Huang–Rhys factor is a lower bound. The hole is taken from its band's edge, though by this method it first traps itself in this crystal, by 0.41 eV, which would lower the zero-phonon line by as much. In our tests in GaN, this method's emission peaks were 0.15 to 0.9 eV too low.", "Cl₂ and O₂ are taken as no richer than at 1000 K and 1 bar, and all else is at 0 K. With the Fermi level less than 1.35 eV above the valence-band top its energy is below zero, so it would form until it had pushed the Fermi level back.", "The charge 0 is stable by only 0.02 eV, which is within this method's error, so it may not be stable at all. Only the nearest neighbours are listed, so longer bonds may be left out. In such a compound of W, HSE06's gap may be too wide as well as too narrow, and the levels' depths err with it. The edges' error also passes into the formation energies of charged states, and of those with a shallow or localised carrier.", "The remaining notes are on the crystal's structure and ground state.", "Learned potentials relaxed some other structures of this formula and put them higher, and DFT didn't calculate them, so one may still be lower."]}, "run_times": {"this_property": ["Our DFT code, r²SCAN single point, 5 runs: from 9 s (12 atoms, 72 k-points) to 5.4 min (96 atoms, 1 k-point, spin-polarised) on 4 vCPUs (Intel Xeon), summing to 12 min.", "Our DFT code, HSE06 single point with band energies (12 atoms, 48 k-points, bands at 5 k-points): 36 s on 16 vCPUs (AMD EPYC).", "Our DFT code, r²SCAN single point with band energies (12 atoms, 160 k-points, bands at 4 k-points): 10 s on 4 vCPUs (Intel Xeon 6975P-C).", "Our DFT code, r²SCAN DFPT Γ-point phonons, permittivity and Born charges with their ground state (12 atoms, 72 k-points, further k-points of its own for the field's response): 55 s on 4 vCPUs (Intel Xeon 6975P-C).", "pydefect, finite-size charge corrections, 11 runs: 2 to 3 s each on 4 vCPUs, summing to 27 s.", "Its runs, timed or not, include those on the perfect crystal, and any on an element, but not those behind its hull of competing phases."]}}